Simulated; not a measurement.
{"formula": "NaVO2", "space_group": "C2/m", "property": "lattice thermal conductivity", "of": {"temperature_K": 600}, "method": {"name": "the phonons' Boltzmann equation with three-phonon, four-phonon and isotope scattering but none by spins, and wave-like tunnelling between branches, on forces from r²SCAN+U", "program": "The DFT code, phono3py 4.13 and FourPhonon 1.3, with our own scripts for the force constants", "known_error": "Our test against measurement left out runs that failed such a check."}, "notes": ["The crystal is taken as perfectly ordered, and any mixing of its elements on one kind of site, as in a solid solution, would usually lower the conductivity, and greatly if their masses differ widely.", "The forces are those of the antiferromagnetic state that was calculated, at 0 K. Heat that the spins carry is left out, and so is their scattering of phonons. That scattering would lower the lattice's part, above all where the spins are disordered. In our test at 300 K, MnF₂, MnO and MnTe, and NiO and Fe₂O₃ with a U, came out at 0.7 to 1.4 times their measured conductivities, but Cr₂O₃ at 3.4 times.", "Wavevectors q are in the reciprocal axes of the conventional cell.", "The remaining notes are on the crystal's structure and ground state.", "In our tests on oxides, the gap in r²SCAN with a U missed measured ones by 0.5 eV on average, and was about as often too wide as too narrow.", "r²SCAN+U can choose the wrong magnetic order, or give one to a crystal that really has none.", "With a U, an order of the d orbitals can distort a crystal far more than it really does."], "caution": "Some of these results are doubtful; see the notes after them.", "structure": {"cell": {"a": 5.27, "b": 2.971, "c": 5.637, "beta": 108.67}, "sites": [["Na", "2a", 0, 0, 0], ["V", "2d", 0, 0.5, 0.5], ["O", "4i", 0.2288, 0, 0.7028]], "relaxed_in": "r²SCAN+U (U = 1 eV on V)", "starting_structure": "a calculated one from the Materials Project"}, "values": {"conductivity_W_per_m_K": null}, "ground_state": {"method": "r²SCAN+U", "program": "dft", "energy_above_hull_meV_per_atom": 0, "magnetic_order": "antiferromagnetic", "kind_of_order_is_decided_in_this_method": false}, "notes_on_the_results": {"notes": ["The conductivity isn't settled, since the fitted force constants miss the harmonic forces by 5.0%, where the limit is 5%. That is a failure of the fit, which in a magnet or a metal can come of the electrons changing their state as the atoms move.", "The solution itself came to 5.39 W/(m K), as a mean over directions. That and the figures below may be far off, and count as no values. The force constants were fitted to the forces in 140 randomly displaced supercells, with Born charges found by perturbation theory with PBEsol+U, on the crystal as relaxed in that, with a U of 2.4 eV on V.", "By direction, the solution came to 6.48 W/(m K) along a, 6.19 along b and 3.88 along c, and its principal values are 3.51, 6.19 and 6.48. The lowest lies 2° from the normal to a and b.", "The heat capacity is 3.72 MJ/(m³ K). In displacements as large as classical thermal motion's, the cubic forces are 24% of the harmonic ones. The strongest bonds set that figure, which says little of a loosely held atom. Over all the modes, most of which carry little heat, the phonons' widths are on average 4.7% of their frequencies. Four-phonon collisions make 10% of the scattering of those that carry the heat.", "Half of the heat is carried by phonons below 146 cm⁻¹, and nine tenths below 286, in a spectrum that reaches 644. Half is carried by free paths of over 5.6 nm, in modes that hold 3.1% of the heat capacity. Half is carried by phonons that are faster than 3.9 km/s, and half by those that live longer than 1.4 ps. These medians follow whichever modes still carry the heat, so more scattering can raise them.", "By frequency, in steps of 50 cm⁻¹ from zero, the shares of the heat are 11, 20, 21, 19, 15, 6, 1, 2 and 2%, with 4% above 450. By branch, counted from the lowest at each wavevector, the first 6 carry 26, 26, 24, 7, 6 and 2%, and the other 6 together 8%.", "These are the 8 modes with the largest shares of the heat on this mesh of 3,762 wavevectors, each with its number of equivalent wavevectors, its frequency, speed and lifetime, and their joint share: branch 3 at q = (1/11, 0, 0), ×2, 45 cm⁻¹, 7.3 km/s, 17 ps, 1.7%; branch 3 at q = (0, 0, 1/9), ×2, 50 cm⁻¹, 7.1 km/s, 14 ps, 1.6%; branch 3 at q = (0, 1/19, 0), ×2, 51 cm⁻¹, 8.6 km/s, 9.2 ps, 1.3%; branch 1 at q = (1/11, 0, −1/9), ×2, 30 cm⁻¹, 4.0 km/s, 36 ps, 1.2%; branch 3 at q = (1/11, 1/19, −1/9), ×4, 69 cm⁻¹, 7.1 km/s, 6.5 ps, 1.1%; branch 2 at q = (1/11, 0, −1/9), ×2, 34 cm⁻¹, 4.5 km/s, 27 ps, 1.1%; branch 2 at q = (0, 1/19, 1/9), ×4, 45 cm⁻¹, 4.9 km/s, 11 ps, 0.9%; branch 3 at q = (1/11, 1/19, 0), ×4, 67 cm⁻¹, 7.9 km/s, 4.0 ps, 0.8%. The modes nearest Γ also stand for the longer waves that the mesh misses, so their shares, and those of the lowest frequencies, depend on the mesh.", "It would be 11% higher without four-phonon scattering, the same with one isotope of each element, and 2% lower by relaxation times, which treat every collision as resisting the flow. Tunnelling between modes gives 9% of it, or 0.48 W/(m K), which is left out of the shares of the heat above. Our own correction for the longest sound waves, which phono3py's mesh samples poorly, gives 6% of the conductivity. In grains of 100 nm, whose walls scatter every phonon, it is 4.79 W/(m K), or 89% as much. That includes 0.48 W/(m K) of tunnelling, which was calculated again with the walls' scattering added to the modes' widths. Of the heat in those grains, tunnelling aside, half is carried below 156 cm⁻¹ and nine tenths below 301, and the lowest three branches carry 74%. With tunnelling, the conductivity within such a grain is 5.74 W/(m K) along a, 5.66 along b and 3.30 along c. Tunnelling isn't calculated again for the mean values without four-phonon scattering and with one isotope of each element, but is held at 0.48 W/(m K).", "By the fitted force constants, the lowest optical mode at Γ is 192 cm⁻¹, moving the atoms mostly along b, with 76% of its kinetic energy on Na and 21% on V; and the lowest mode of the waves that double the cell, at q = (0, 0, 1/2), is 93 cm⁻¹, moving the atoms mostly along b, with 68% of its kinetic energy on V and 32% on O. A mode can be low because its atoms are heavy, so these shares needn't show which atom is held most loosely.", "At 600 K its phonons are strongly damped. Heat then also shifts their frequencies, which is left out, and can change the value by a third or more.", "A separate calculation of its harmonic spectrum, by frozen waves, found no imaginary mode at its own wavevectors.", "The remaining notes are on the crystal's structure and ground state.", "The crystal's structure is within 0.1 Å of space group R-3m.", "The crystal's relaxation began in space group R-3m with 4 atoms in the primitive cell, and didn't keep that symmetry.", "The magnetic order is undecided, since the states that were compared may fill their orbitals differently."]}, "run_times": {"this_property": ["Drawing of randomly displaced supercells: 1 s on 4 vCPUs (Intel Xeon).", "r²SCAN+U single point, 124 runs (spin-polarised): from 11 s (24 atoms, 36 k-points) to 73 s (40 atoms, 36 k-points) on 16 vCPUs (AMD EPYC), summing to 63 min.", "r²SCAN+U single point, 20 runs (24 atoms, spin-polarised): from 36 s (18 k-points) to 65 s (24 k-points) on 4 vCPUs (AMD EPYC), summing to 15 min.", "PBEsol+U single point, 5 runs (8 atoms, spin-polarised): from 7 s (80 k-points, light settings) to 16 s (540 k-points) on 4 vCPUs (AMD EPYC), summing to 50 s.", "PBEsol+U search for the lowest filling of the orbitals, 2 runs (8 atoms, 36 k-points, spin-polarised, light settings): 3 to 15 s each on 4 vCPUs (AMD EPYC).", "PBEsol+U relaxation (8 atoms, 135 k-points, spin-polarised, 8 steps): 15 s on 4 vCPUs (AMD EPYC).", "PBEsol+U single point with band energies (8 atoms, 540 k-points, bands at 198 k-points, spin-polarised): 13 s on 16 vCPUs (AMD EPYC).", "PBEsol+U single point with band energies (8 atoms, 540 k-points, bands at 37 k-points, spin-polarised): 15 s on 4 vCPUs (AMD EPYC).", "PBEsol+U DFPT permittivity and Born charges with their ground state (8 atoms, 270 k-points, 384-point k-mesh for the field's response in a reduced basis, 864-point k-mesh for the sum of the electric susceptibility, spin-polarised): 2.4 min on 16 vCPUs (AMD EPYC).", "phono3py and FourPhonon, phonon Boltzmann transport with three-phonon scattering and randomly sampled four-phonon processes, after a fit of force constants to given forces (4 atoms, 3,762 three-phonon q-points): 8.0 min on 16 vCPUs (AMD EPYC).", "Together these used 21 vCPU-hours."]}}